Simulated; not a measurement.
{"formula": "TiRhPdZn", "space_group": "I-4m2", "property": "orbital make-up of the electronic states", "method": {"name": "r²SCAN, with Löwdin's projections of the states", "program": "our DFT code", "known_error": "In our tests on 61 crystals, our DFT code and VASP agreed within 0.05 eV on a centre and 1 point on a share nine times in ten, but another choice of orbitals often changes a share by 10 to 60% of itself, and typically moves a centre by 0.1 eV, or by 0.3 for an early metal's d and 0.7 for a metal's p."}, "notes": ["Our DFT code projects the states on free atoms' orbitals, made orthogonal by Löwdin's method, and our own script averages over energy, so counts and shares are approximate.", "A shell's centre is the mean energy of the middle 80% of its filled states, over all its element's atoms, and its marks are the means around their 10% and 90% points. Its count includes its share of the bonds, so a formally empty shell has one too.", "In our tests against measurement (in arXiv:1505.05245 and arXiv:2007.11150), r²SCAN put the d states of Zn and Cd 1.6 to 3.2 eV too high.", "Energies are from the Fermi level, and states are counted down to −12 eV, or −17 for Ti 3d and Zn 3d. A shell may have gaps between its marks, so its centre is a mean and needn't be a level. Weight in a distant band can pull a mark far out, and the centre too.", "Densities of states are of both spins, and are converged to about 5%, except beside narrow peaks and in dips. Those at the Fermi level are averaged over about 0.1 eV, so beside a steep edge they take in its tail.", "The rest of the states lies in shells that aren't named, such as most elements' outer s, or in no orbital, as between the atoms. Most metals' empty p shells aren't projected on, so their neighbours' counts and shares take in part of that weight."], "structure": {"cell": {"a": 4.054, "c": 6.91}, "sites": [["Ti", "2a", 0, 0, 0], ["Rh", "2c", 0, 0.5, 0.25], ["Pd", "2d", 0, 0.5, 0.75], ["Zn", "2b", 0, 0, 0.5]], "relaxed_in": "r²SCAN", "starting_structure": "a calculated one from the Alexandria database"}, "values": {"filled_shells": {"Ti 3d": {"electrons_per_atom": 2.8, "centre_eV": -2.52, "lower_mark_eV": -5.3, "upper_mark_eV": -0.4}, "Rh 4d": {"electrons_per_atom": 8.5, "centre_eV": -2.84, "lower_mark_eV": -5.0, "upper_mark_eV": -1.6}, "Pd 4d": {"electrons_per_atom": 9.3, "centre_eV": -3.97, "lower_mark_eV": -5.5, "upper_mark_eV": -2.1}, "Zn 3d": {"electrons_per_atom": 10.0, "centre_eV": -7.41, "lower_mark_eV": -7.5, "upper_mark_eV": -6.7}}, "states_at_the_fermi_level_per_eV_per_atom": 0.34, "mean_states_per_eV_per_atom_in_ranges_from_the_fermi_level": {"−1.5 to 0 eV": 0.45, "−0.3 to 0 eV": 0.33, "0 to 0.3 eV": 0.43, "0 to 1.5 eV": 0.89}, "shares_at_the_fermi_level_percent": {"Ti 3d": 52, "Rh 4d": 15, "Pd 4d": 8, "Zn 3d": 1, "the rest": 25}, "states_at_the_fermi_level_per_eV_per_atom_of_its_element": {"Ti 3d": 0.72, "Rh 4d": 0.2, "Pd 4d": 0.11, "Zn 3d": 0.008}}, "ground_state": {"method": "r²SCAN", "program": "our DFT code", "energy_above_hull_meV_per_atom": 19, "magnetic_order": "none"}, "notes_on_the_results": {"notes": ["Within 1.5 eV of the Fermi level the density of states, per eV and atom and averaged over about 0.1 eV, is highest (2.01) at +1.45 eV. Within 1.5 eV of the Fermi level it is lowest (0.33) at −0.25 eV."]}, "run_times": {"this_property": ["Our DFT code, r²SCAN single point with density of states (4 atoms, 10×10×10 k-mesh, 19×19×19 k-mesh for the density of states): 38 s on 4 vCPUs (AMD EPYC)."]}}